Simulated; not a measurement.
{"formula": "Pb3(PO4)2", "space_group": "R-3m", "property": "band gap", "method": {"name": "HSE06, without phonons or spin–orbit coupling, but for the values that name the coupling", "program": "dft", "known_error": "In our tests on 56 compounds of Tl, Pb or Bi, HSE06 without spin–orbit coupling missed the measured gap by 0.5 eV on average, and was usually too wide."}, "notes": ["HSE06's band edges were sought on its k-mesh, at points where the ground state's bands lie at or near their edges, and where its own levels pointed to a narrower gap. So a place that symmetry doesn't fix is usually taken from those bands, and is only rough.", "The change that spin–orbit coupling makes to the gap is from HSE06 made self-consistent with it.", "In our tests on 16 gaps under 4 eV, HSE06 with the coupling was 0.2 eV narrower than measured on average, and it can be 1 eV narrower in an ionic crystal.", "Coordinates of k are in the reciprocal axes of the conventional cell."], "caution": "The crystal's structure or ground state is in some doubt; see the notes after the results.", "values": {"band_gap_eV": 4.59, "gap_type": "indirect", "valence_top_at": "near k = (0.14, 0.43, 1)", "conduction_bottom_at": "near k = (0, 0.41, 0.21)", "least_direct_gap_eV": 4.78, "least_direct_gap_at": "near k = (0, 0.46, 0.52)", "band_gap_with_spin_orbit_eV": 4.14, "least_direct_gap_with_spin_orbit_eV": 4.33}, "structure": {"cell": {"a": 5.454, "c": 20.163}, "sites": [["Pb", "3a", 0, 0, 0], ["Pb", "6c", 0, 0, 0.2111], ["P", "6c", 0, 0, 0.4042], ["O", "6c", 0, 0, 0.3279], ["O", "18h", 0.1542, 0.8458, 0.5698]], "relaxed_in": "r²SCAN+rVV10", "starting_structure": "a calculated one from the Materials Project"}, "ground_state": {"method": "r²SCAN+rVV10", "program": "dft", "energy_above_hull_meV_per_atom": 5, "band_gap_eV": 3.81, "band_gap_with_spin_orbit_eV": 3.35, "magnetic_order": "none"}, "notes_on_the_results": {"notes": ["The remaining notes are on the crystal's structure and ground state.", "The crystal lies 5 meV per atom above another structure of this formula, a measured one (COD 2102242) in space group C2/c."]}, "run_times": {"this_property": ["HSE06 single point with band energies, 2 runs (13 atoms): 10 s (25 k-points, bands at 5 k-points) and 16 s (36 k-points, bands at 4 k-points) on 16 vCPUs (AMD EPYC).", "HSE06+SOC single point with band energies (13 atoms, 25 k-points, bands at 5 k-points): 74 s on 16 vCPUs (AMD EPYC).", "Together these used 27 vCPU-minutes."]}}